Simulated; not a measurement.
{"material": "amorphous Zr₆₀La₄₀ oxide", "nominal_atomic_percent": {"La": 14.29, "O": 64.29, "Zr": 21.43}, "how_its_cells_were_made": "The learned potential PET-MAD-S 1.6 cooled 6 melts of about 98 atoms (starting temperature 3800 to 4400 K) at 84 to 270 K/ps, with its pressure corrected to DFT's, to 45% of their starting temperature, and then to 300 K in a few ps. VASP, in r²SCAN+rVV10 without spin, then relaxed each glass's atoms and volume at 0 K. Springs kept the hot anions from pairing. So fast a quench leaves more disorder than a real glass has, and the composition may really crystallise or unmix.", "cell": "Number 1 of 6. One cell's values scatter about the glass's.", "atoms_in_the_cell": {"La": 14, "O": 63, "Zr": 21}, "structure": {"method": "A learned potential's quench, last relaxed in r²SCAN+rVV10 by our DFT code.", "cubic_cell_side_angstrom": 11.179, "positions_angstrom": {"La": [[8.9, 8.35, 7.14], [2.41, 7.95, 3.5], [5.79, 8.28, 5.15], [2.54, 7.92, 7.84], [8.67, 0.61, 0.37], [3.05, 4.11, 2.57], [6.23, 10.74, 8.74], [1.79, 2.61, 6.91], [9.06, 1.64, 7.21], [10.5, 2.22, 3.38], [2.97, 0.41, 3.13], [3.31, 4.4, 9.8], [5.81, 9.84, 1.51], [8.12, 4.88, 5.56]], "O": [[1.03, 6.0, 3.33], [5.18, 3.87, 4.99], [7.15, 5.77, 9.66], [0.25, 0.98, 7.59], [9.99, 6.44, 5.99], [3.92, 9.26, 10.06], [1.47, 10.27, 1.76], [7.78, 10.8, 6.68], [4.22, 6.2, 3.82], [9.97, 4.46, 2.4], [6.31, 0.66, 11.08], [4.13, 5.69, 1.07], [10.0, 0.57, 5.19], [9.18, 3.92, 8.35], [3.76, 3.89, 7.35], [1.0, 3.43, 9.6], [10.47, 1.99, 0.91], [10.35, 3.73, 5.18], [1.37, 4.4, 0.93], [5.37, 3.4, 10.1], [10.53, 7.74, 1.45], [2.06, 6.73, 5.73], [4.12, 6.55, 9.32], [1.53, 2.13, 2.4], [10.78, 9.65, 7.42], [2.17, 9.97, 6.88], [10.46, 5.72, 10.79], [6.12, 8.01, 2.95], [6.84, 8.28, 8.88], [5.79, 7.6, 0.42], [1.73, 7.15, 0.42], [7.73, 6.07, 1.06], [9.42, 7.9, 9.54], [3.9, 0.31, 0.8], [4.51, 6.81, 6.7], [8.18, 8.96, 4.78], [5.04, 9.64, 7.04], [7.24, 5.2, 3.46], [4.83, 1.32, 5.25], [6.56, 0.19, 3.47], [8.03, 3.11, 11.12], [10.59, 10.01, 0.04], [1.44, 0.67, 10.31], [0.8, 6.67, 8.9], [6.38, 4.5, 7.52], [1.92, 0.83, 5.27], [6.9, 1.98, 8.27], [0.77, 4.63, 7.21], [7.74, 9.44, 0.3], [3.23, 2.8, 0.27], [3.59, 8.86, 1.51], [4.45, 2.06, 2.65], [3.83, 9.7, 4.48], [8.11, 2.41, 2.9], [1.28, 9.24, 9.62], [9.26, 0.34, 9.27], [4.29, 1.1, 7.77], [9.39, 10.93, 2.67], [0.5, 9.49, 4.12], [2.2, 4.07, 4.95], [7.17, 6.87, 6.52], [7.3, 2.44, 5.59], [5.98, 3.7, 1.82]], "Zr": [[2.57, 10.29, 11.15], [11.14, 10.83, 9.16], [3.76, 5.24, 5.62], [7.3, 3.76, 9.36], [0.03, 7.83, 10.49], [1.11, 2.39, 0.32], [0.04, 5.74, 1.55], [8.19, 10.85, 4.57], [6.17, 2.36, 3.78], [7.73, 7.58, 10.72], [5.98, 6.52, 8.15], [5.12, 2.17, 0.55], [3.83, 10.96, 6.24], [0.4, 5.43, 5.34], [10.92, 4.87, 8.96], [10.77, 9.64, 2.08], [5.92, 6.22, 2.15], [8.09, 4.13, 1.71], [5.47, 2.63, 6.84], [0.49, 10.61, 5.84], [3.78, 7.44, 0.03]]}}, "density": {"method": "The volume that VASP's r²SCAN+rVV10 gave after the learned potential's quench.", "known_error": "It was 4% from the measured density (root mean square) in 45 oxide glasses and dense films.", "g_per_cm3": 5.79}, "thermal_conductivity": {"method": "Calculated by the harmonic theory of Allen and Feldman, in r²SCAN+rVV10 without spin, by our plane-wave PAW DFT code. That relaxed the cell's atoms again at its volume, to 0.003 eV/Å, and found its force constants by perturbation theory, at 500 eV and Γ. They were interpolated to 4×4×4 wavevectors, with the long-ranged forces of the Born charges. A mode's diffusivity sums its couplings to the others by the heat flux, and we gave that sum's delta function a Gaussian's standard deviation of 1 meV, which is four spacings of the lower half of the modes. The modes have Bose–Einstein statistics, and the structure is frozen at every temperature. Anharmonicity, the long free paths of sound waves, any electrons' heat and a film's interfaces are left out.", "known_error": "It usually reads low, and it failed its check on films. For about 55 bulk oxide glasses at room temperature, it gave a median 0.8 of the measured value, and 0.65 to 1.1 for eight in ten. About a quarter of those were measured as diffusivities, which we multiplied by our own heat capacities. For 19 oxide and nitride films the median was 0.8 too, but that range was 0.5 to 1.6, and it predicted the changes between one laboratory's films no better than assuming none. In–Zn and In–Ga–Zn oxides read 0.45 to 0.75, and no oxide of Hf or Zr could be checked. Other temperatures are nearly unchecked, and the cold values can be much lower still, as Si₃N₄'s was at 100 K.", "at_300_k_w_per_m_k": 0.843, "along_x_y_and_z_at_300_k_w_per_m_k": [0.85, 0.826, 0.853], "by_temperature_w_per_m_k": {"100 K": 0.445, "150 K": 0.606, "200 K": 0.717, "250 K": 0.792, "300 K": 0.843, "400 K": 0.904, "500 K": 0.937, "600 K": 0.956}}, "dielectric_response": {"method": "Perturbation theory in r²SCAN+rVV10 by our DFT code, on a shifted 2×2×2 mesh, with the ions' part from the harmonic modes at Γ. One soft mode can dominate that part in a cell.", "known_error": "These weren't themselves checked against measurements. In 356 oxide cells both constants were a median 2% above those of a method in VASP, whose static constant erred by about 25% against measured oxides. That one was 1.6 to 1.8 times too high for five of nine films with much La or Zr, and only 0.4 to 0.6 of the four highest measured constants, those of Nb₂O₅, SrTa₂O₆, LaLuO₃ and a bismuth borate.", "electronic_dielectric_constant": 4.46, "static_dielectric_constant": 31.2, "mean_born_charges_e": {"La": 4.25, "O": -2.62, "Zr": 5.03}}, "notes_on_the_results": {"remarks": ["2 of the 6 melts showed Bragg peaks at first, and ended amorphous only when cooled again, faster."]}, "run_times": ["r²SCAN+rVV10 relaxation, perturbation theory with a field and Allen–Feldman sums in our DFT code (98 atoms): 486 s on 16 vCPUs (AMD EPYC)."]}